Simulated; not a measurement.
{"formula": "CaNiN", "space_group": "P4_2/mmc", "property": "electric field gradients and quadrupole couplings", "method": {"name": "r²SCAN", "program": "our DFT code", "known_error": "In our tests on 74 crystals, none a known magnet or with a U, 83 quadrupole couplings lay typically 10% from the measured ones, but small ones can be far off, and in four salts with nearly degenerate d orbitals Fe's Mössbauer splittings were mostly 1.6 to 3 times too large."}, "notes": ["The gradients are for atoms at rest. Vzz is the tensor's principal value of largest size. A coupling is the size of eQVzz/h, for the isotope's tabulated quadrupole moment Q (Stone, IAEA, INDC(NDS)-0833, 2021).", "The gradient at Ni is less sure than the known error says. In our repeats of gradients over 0.3 × 10²¹ V/m² that passed our other checks, our DFT code's and VASP's sizes differed by over a quarter at 17 of 48 sites of Ni and 12 of 44 of Ir, against 4% of all others."], "caution": "Some of these results are doubtful; see the notes after them.", "structure": {"cell": {"a": 3.544, "c": 6.995}, "sites": [["Ca", "2e", 0, 0, 0.25], ["Ni", "2b", 0.5, 0.5, 0], ["N", "2c", 0, 0.5, 0]], "relaxed_in": "r²SCAN", "starting_structure": "a measured one from the Crystallography Open Database"}, "values": {"sites": {"Ca": {"Vzz_1e21_V_per_m2": -2.61, "asymmetry": 0.02, "isotope": "43Ca", "quadrupole_coupling_size_MHz": 2.58, "highest_NQR_line_MHz": 0.552}, "Ni": {"Vzz_1e21_V_per_m2": -2.59, "asymmetry": 0.14, "isotope": "61Ni", "quadrupole_coupling_size_MHz": 10.2, "highest_NQR_line_MHz": 5.1}, "N": {"Vzz_1e21_V_per_m2": -1.58, "asymmetry": 0.58, "Vzz_axis": "at right angles to c (towards a neighbouring Ni)", "isotope": "14N", "quadrupole_coupling_size_MHz": 0.781, "highest_NQR_line_MHz": 0.699}}}, "ground_state": {"method": "r²SCAN", "program": "our DFT code", "energy_above_hull_meV_per_atom": 0, "magnetic_order": "antiferromagnetic"}, "notes_on_the_results": {"notes": ["By Löwdin's projections, N's p orbital along the axis of Vzz holds 1.47 electrons, and the two across it 1.44 each on average. These counts move charge from anions to cations, so they compare only between sites with like neighbours, and to about 0.03 electron. In our tests an imbalance of under 0.2 electron followed the gradient poorly.", "At Ca and Ni, a coarser mesh of k-points may change the gradient by up to a quarter, or by 0.04 × 10²¹ V/m² where it is small.", "The gradients are those of the magnetic state, whose order, uneven filling of the orbitals or slight distortion can give a site a gradient or an asymmetry that the structure's symmetry forbids. Where it makes a site's atoms differ, the largest is given. Vzz runs from −1.58 to −1.17 at N. An NQR line leaves out the hyperfine field of that order, which would split it.", "The remaining notes are on the crystal's structure and ground state.", "Only some starts reach its moments, and DFT often gives such a metal moments that the real one lacks, so this one's may not be real.", "The ground state's bands, in r²SCAN, touch or overlap only slightly, and that functional can close a real gap.", "Along its straight Ni–N chains the spins run two up and two down, with 0.50 μB within each Ni atom's sphere."]}, "run_times": {"this_property": ["Our DFT code, r²SCAN single point with electric field gradients (24 atoms, 560 k-points, spin-polarised): 2.8 min on 16 vCPUs (Intel Xeon).", "Our DFT code, r²SCAN single point with electric field gradients (24 atoms, 240 k-points, spin-polarised): 5.5 min on 4 vCPUs (Intel Xeon).", "Our DFT code, r²SCAN single point (24 atoms, 240 k-points, spin-polarised): 13 min on 4 vCPUs (Intel Xeon).", "Together these used 2.0 vCPU-hours."]}}